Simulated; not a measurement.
{"material": "amorphous Ga₀.₆P₀.₄O₁.₉ on GaN", "family": "amorphous insulators on GaN and silicon carbide", "design": {"channel": "GaN", "host": "Ga", "guest": "P", "share": 0.4, "nitrogen": 0}, "what": "one periodic stack of amorphous Ga₀.₆P₀.₄O₁.₉ and GaN(0001), with two interfaces", "formula": "Ga145H18N120O89P17", "method": "Quenched from the melt with the learned potential PET-MAD, and partly relaxed in r²SCAN with the channel's inner planes held. The barriers use this stack's line-up, HSE06 edges for the channel, and dielectric-dependent PBE0 edges for the vibrating glass. The channel is two mirrored halves, whose backs are capped with hydrogen and face each other across a gap.", "check_against_measurements": {"summary": "Barriers for holes were compared with 18 photoemission values from three groups, mostly of simple oxides on GaN. A change of insulator within one group's values was 0.63 eV off, against 1.03 eV for predicting no change, but among the metal oxides alone it was hardly better than predicting no change. Barriers for electrons failed the same check (1.6 eV off, no better than no change), and oxynitrides, the interface's own dipole and the other properties are unchecked.", "properties": {"barrier for holes": {"bar": "missed, with an error in a change of 0.63 eV, where 0.5 was allowed and predicting no change gives 1.03", "least_change_taken_as_resolved": "0.65 eV"}}, "failed": {"barrier for electrons": "an error in a change of 1.63 eV, against a bar of 0.50 and 1.60 for predicting no change"}}, "known_limit": "Against 12 measured cases on GaN and SiC, ten of this method's conduction edges were within about 0.8 eV, as often high as low. MgO's was about 3 eV too low, and that of an oxide of Al and Ti 1.5 eV too high. So a change in the barrier for electrons between insulators was no better than predicting none.", "caveats": ["By our own rule, a cell is partly crystallised if its cations' strongest Bragg peak is over half a perfect crystal's. Glassy ones have 0.15 to 0.4 of it, and some lie between.", "The hybrid's gaps of these glasses can miss those of real films by about 2 eV either way. Silica's is 9.9 eV against a measured 8.9 (Afanas'ev and Stesmans, 2000), and MgO's barriers on GaN are 2.3 eV for holes and 0.1 for electrons, against a measured 1.2 and 2.8 (Supardan and colleagues, 2019)."], "against_photoemission": "This very pair wasn't compared. In the check's Ga₂O₃ on GaN, the insulator's conduction edge over the channel's valence edge is 0.38 eV below one group's measured value, and the barrier for holes is within 0.1 eV of one group's measured value. This design may miss by another amount.", "quench_ps": 13.8, "partly_crystallised": false, "strongest_bragg_peak_of_the_cations": 0.209, "barriers_ev": {"electrons": 2.285, "holes": 1.794}, "r2scan_gap_at_one_k_point_ev": 1.002, "largest_force_left_ev_angstrom": 0.054, "structure_from_learned_potential": {"lattice_angstrom": [[9.567, 5.524, 0.0], [-9.567, 5.524, 0.0], [0.0, 0.0, 48.354]], "sites_fractional": [["Ga", 0.9952, 0.4973, 0.5795], ["Ga", 0.1634, 0.8346, 0.5782], ["Ga", 0.997, 0.9952, 0.5779], ["Ga", 0.1601, 0.3257, 0.5775], ["Ga", 0.3292, 0.6643, 0.5807], ["Ga", 0.33, 0.165, 0.583], ["Ga", 0.4934, 0.495, 0.5821], ["Ga", 0.6623, 0.8292, 0.5797], ["Ga", 0.4873, 0.9896, 0.5802], ["Ga", 0.6611, 0.3309, 0.5826], ["Ga", 0.8305, 0.6625, 0.5801], ["Ga", 0.8294, 0.1642, 0.5821], ["N", 0.1637, 0.6662, 0.5673], ["N", 0.3276, 0.0004, 0.566], ["N", 0.164, 0.161, 0.5663], ["N", 0.3284, 0.4978, 0.5672], ["N", 0.4956, 0.8278, 0.5668], ["N", 0.4944, 0.3314, 0.5678], ["N", 0.6622, 0.6612, 0.568], ["N", 0.829, 0.9966, 0.5674], ["N", 0.6593, 0.1605, 0.569], ["N", 0.8285, 0.4965, 0.567], ["N", 0.9947, 0.8279, 0.5653], ["N", 0.9942, 0.3305, 0.5665], ["Ga", 0.1665, 0.6665, 0.5266], ["Ga", 0.3329, 0.0012, 0.5264], ["Ga", 0.1677, 0.1657, 0.5263], ["Ga", 0.3337, 0.5003, 0.5268], ["Ga", 0.4992, 0.8328, 0.5266], ["Ga", 0.4991, 0.3329, 0.5276], ["Ga", 0.6658, 0.6652, 0.5272], ["Ga", 0.8326, 1.0, 0.5267], ["Ga", 0.6658, 0.1664, 0.5278], ["Ga", 0.832, 0.4992, 0.5269], ["Ga", 0.9993, 0.8323, 0.5258], ["Ga", 0.9988, 0.3328, 0.5264], ["N", 0.0, 0.5, 0.5133], ["N", 0.1667, 0.8333, 0.5133], ["N", 0.0, 0.0, 0.5133], ["N", 0.1667, 0.3333, 0.5133], ["N", 0.3333, 0.6667, 0.5133], ["N", 0.3333, 0.1667, 0.5133], ["N", 0.5, 0.5, 0.5133], ["N", 0.6667, 0.8333, 0.5133], ["N", 0.5, 0.0, 0.5133], ["N", 0.6667, 0.3333, 0.5133], ["N", 0.8333, 0.6667, 0.5133], ["N", 0.8333, 0.1667, 0.5133], ["Ga", 0.0, 0.5, 0.4728], ["Ga", 0.1667, 0.8333, 0.4728], ["Ga", 0.0, 0.0, 0.4728], ["Ga", 0.1667, 0.3333, 0.4728], ["Ga", 0.3333, 0.6667, 0.4728], ["Ga", 0.3333, 0.1667, 0.4728], ["Ga", 0.5, 0.5, 0.4728], ["Ga", 0.6667, 0.8333, 0.4728], ["Ga", 0.5, 0.0, 0.4728], ["Ga", 0.6667, 0.3333, 0.4728], ["Ga", 0.8333, 0.6667, 0.4728], ["Ga", 0.8333, 0.1667, 0.4728], ["N", 0.1667, 0.6667, 0.4596], ["N", 0.3333, 1.0, 0.4596], ["N", 0.1667, 0.1667, 0.4596], ["N", 0.3333, 0.5, 0.4596], ["N", 0.5, 0.8333, 0.4596], ["N", 0.5, 0.3333, 0.4596], ["N", 0.6667, 0.6667, 0.4596], ["N", 0.8333, 1.0, 0.4596], ["N", 0.6667, 0.1667, 0.4596], ["N", 0.8333, 0.5, 0.4596], ["N", 0.0, 0.8333, 0.4596], ["N", 1.0, 0.3333, 0.4596], ["Ga", 0.1667, 0.6667, 0.4191], ["Ga", 0.3333, 1.0, 0.4191], ["Ga", 0.1667, 0.1667, 0.4191], ["Ga", 0.3333, 0.5, 0.4191], ["Ga", 0.5, 0.8333, 0.4191], ["Ga", 0.5, 0.3333, 0.4191], ["Ga", 0.6667, 0.6667, 0.4191], ["Ga", 0.8333, 1.0, 0.4191], ["Ga", 0.6667, 0.1667, 0.4191], ["Ga", 0.8333, 0.5, 0.4191], ["Ga", 0.0, 0.8333, 0.4191], ["Ga", 1.0, 0.3333, 0.4191], ["N", 0.0, 0.5, 0.4059], ["N", 0.1667, 0.8333, 0.4059], ["N", 0.0, 0.0, 0.4059], ["N", 0.1667, 0.3333, 0.4059], ["N", 0.3333, 0.6667, 0.4059], ["N", 0.3333, 0.1667, 0.4059], ["N", 0.5, 0.5, 0.4059], ["N", 0.6667, 0.8333, 0.4059], ["N", 0.5, 0.0, 0.4059], ["N", 0.6667, 0.3333, 0.4059], ["N", 0.8333, 0.6667, 0.4059], ["N", 0.8333, 0.1667, 0.4059], ["Ga", 0.0, 0.5, 0.3654], ["Ga", 0.1667, 0.8333, 0.3654], ["Ga", 0.0, 0.0, 0.3654], ["Ga", 0.1667, 0.3333, 0.3654], ["Ga", 0.3333, 0.6667, 0.3654], ["Ga", 0.3333, 0.1667, 0.3654], ["Ga", 0.5, 0.5, 0.3654], ["Ga", 0.6667, 0.8333, 0.3654], ["Ga", 0.5, 0.0, 0.3654], ["Ga", 0.6667, 0.3333, 0.3654], ["Ga", 0.8333, 0.6667, 0.3654], ["Ga", 0.8333, 0.1667, 0.3654], ["N", 0.1667, 0.6667, 0.3522], ["N", 0.3333, 1.0, 0.3522], ["N", 0.1667, 0.1667, 0.3522], ["N", 0.3333, 0.5, 0.3522], ["N", 0.5, 0.8333, 0.3522], ["N", 0.5, 0.3333, 0.3522], ["N", 0.6667, 0.6667, 0.3522], ["N", 0.8333, 1.0, 0.3522], ["N", 0.6667, 0.1667, 0.3522], ["N", 0.8333, 0.5, 0.3522], ["N", 0.0, 0.8333, 0.3522], ["N", 1.0, 0.3333, 0.3522], ["H", 0.3333, 1.0, 0.3311], ["H", 0.1667, 0.1667, 0.3311], ["H", 0.3333, 0.5, 0.3311], ["H", 0.5, 0.8333, 0.3311], ["H", 0.6667, 0.6667, 0.3311], ["H", 0.6667, 0.1667, 0.3311], ["H", 0.8333, 0.5, 0.3311], ["H", 0.0, 0.8333, 0.3311], ["H", 1.0, 0.3333, 0.3311], ["Ga", 0.9966, 0.5, 0.0009], ["Ga", 0.1656, 0.8351, 0.9998], ["Ga", 0.0043, 0.007, 0.0004], ["Ga", 0.1588, 0.3327, 0.0011], ["Ga", 0.3346, 0.667, 0.0068], ["Ga", 0.3343, 0.1626, 0.002], ["Ga", 0.5016, 0.5061, 0.9995], ["Ga", 0.6753, 0.8362, 0.0008], ["Ga", 0.4991, 0.9966, 0.9982], ["Ga", 0.6676, 0.3345, 0.9988], ["Ga", 0.8325, 0.6686, 0.0031], ["Ga", 0.8351, 0.1689, 0.9988], ["N", 0.167, 0.6676, 0.0133], ["N", 0.3351, 0.995, 0.0137], ["N", 0.1717, 0.1731, 0.0143], ["N", 0.3305, 0.4978, 0.0138], ["N", 0.5037, 0.8334, 0.013], ["N", 0.4991, 0.3358, 0.0118], ["N", 0.6652, 0.6651, 0.0146], ["N", 0.8395, 0.0078, 0.0136], ["N", 0.6645, 0.1628, 0.0119], ["N", 0.8313, 0.499, 0.0146], ["N", 0.0021, 0.8397, 0.0137], ["N", 0.9957, 0.3352, 0.0141], ["Ga", 0.1651, 0.6667, 0.0544], ["Ga", 0.334, 0.9988, 0.0538], ["Ga", 0.1672, 0.1673, 0.0542], ["Ga", 0.3331, 0.4979, 0.0545], ["Ga", 0.5025, 0.8356, 0.0541], ["Ga", 0.5006, 0.3341, 0.0531], ["Ga", 0.6662, 0.6662, 0.0543], ["Ga", 0.835, 0.002, 0.0537], ["Ga", 0.6667, 0.1662, 0.0528], ["Ga", 0.8324, 0.4989, 0.0542], ["Ga", 0.0006, 0.835, 0.0539], ["Ga", 0.9988, 0.3331, 0.054], ["N", 0.0, 0.5, 0.0669], ["N", 0.1667, 0.8333, 0.0669], ["N", 0.0, 0.0, 0.0669], ["N", 0.1667, 0.3333, 0.0669], ["N", 0.3333, 0.6667, 0.0669], ["N", 0.3333, 0.1667, 0.0669], ["N", 0.5, 0.5, 0.0669], ["N", 0.6667, 0.8333, 0.0669], ["N", 0.5, 0.0, 0.0669], ["N", 0.6667, 0.3333, 0.0669], ["N", 0.8333, 0.6667, 0.0669], ["N", 0.8333, 0.1667, 0.0669], ["Ga", 0.0, 0.5, 0.1074], ["Ga", 0.1667, 0.8333, 0.1074], ["Ga", 0.0, 0.0, 0.1074], ["Ga", 0.1667, 0.3333, 0.1074], ["Ga", 0.3333, 0.6667, 0.1074], ["Ga", 0.3333, 0.1667, 0.1074], ["Ga", 0.5, 0.5, 0.1074], ["Ga", 0.6667, 0.8333, 0.1074], ["Ga", 0.5, 0.0, 0.1074], ["Ga", 0.6667, 0.3333, 0.1074], ["Ga", 0.8333, 0.6667, 0.1074], ["Ga", 0.8333, 0.1667, 0.1074], ["N", 0.1667, 0.6667, 0.1207], ["N", 0.3333, 1.0, 0.1207], ["N", 0.1667, 0.1667, 0.1207], ["N", 0.3333, 0.5, 0.1207], ["N", 0.5, 0.8333, 0.1207], ["N", 0.5, 0.3333, 0.1207], ["N", 0.6667, 0.6667, 0.1207], ["N", 0.8333, 1.0, 0.1207], ["N", 0.6667, 0.1667, 0.1207], ["N", 0.8333, 0.5, 0.1207], ["N", 0.0, 0.8333, 0.1207], ["N", 1.0, 0.3333, 0.1207], ["Ga", 0.1667, 0.6667, 0.1611], ["Ga", 0.3333, 1.0, 0.1611], ["Ga", 0.1667, 0.1667, 0.1611], ["Ga", 0.3333, 0.5, 0.1611], ["Ga", 0.5, 0.8333, 0.1611], ["Ga", 0.5, 0.3333, 0.1611], ["Ga", 0.6667, 0.6667, 0.1611], ["Ga", 0.8333, 1.0, 0.1611], ["Ga", 0.6667, 0.1667, 0.1611], ["Ga", 0.8333, 0.5, 0.1611], ["Ga", 0.0, 0.8333, 0.1611], ["Ga", 1.0, 0.3333, 0.1611], ["N", 0.0, 0.5, 0.1744], ["N", 0.1667, 0.8333, 0.1744], ["N", 0.0, 0.0, 0.1744], ["N", 0.1667, 0.3333, 0.1744], ["N", 0.3333, 0.6667, 0.1744], ["N", 0.3333, 0.1667, 0.1744], ["N", 0.5, 0.5, 0.1744], ["N", 0.6667, 0.8333, 0.1744], ["N", 0.5, 0.0, 0.1744], ["N", 0.6667, 0.3333, 0.1744], ["N", 0.8333, 0.6667, 0.1744], ["N", 0.8333, 0.1667, 0.1744], ["Ga", 0.0, 0.5, 0.2148], ["Ga", 0.1667, 0.8333, 0.2148], ["Ga", 0.0, 0.0, 0.2148], ["Ga", 0.1667, 0.3333, 0.2148], ["Ga", 0.3333, 0.6667, 0.2148], ["Ga", 0.3333, 0.1667, 0.2148], ["Ga", 0.5, 0.5, 0.2148], ["Ga", 0.6667, 0.8333, 0.2148], ["Ga", 0.5, 0.0, 0.2148], ["Ga", 0.6667, 0.3333, 0.2148], ["Ga", 0.8333, 0.6667, 0.2148], ["Ga", 0.8333, 0.1667, 0.2148], ["N", 0.1667, 0.6667, 0.2281], ["N", 0.3333, 1.0, 0.2281], ["N", 0.1667, 0.1667, 0.2281], ["N", 0.3333, 0.5, 0.2281], ["N", 0.5, 0.8333, 0.2281], ["N", 0.5, 0.3333, 0.2281], ["N", 0.6667, 0.6667, 0.2281], ["N", 0.8333, 1.0, 0.2281], ["N", 0.6667, 0.1667, 0.2281], ["N", 0.8333, 0.5, 0.2281], ["N", 0.0, 0.8333, 0.2281], ["N", 1.0, 0.3333, 0.2281], ["H", 0.3333, 1.0, 0.2492], ["H", 0.1667, 0.1667, 0.2492], ["H", 0.3333, 0.5, 0.2492], ["H", 0.5, 0.8333, 0.2492], ["H", 0.6667, 0.6667, 0.2492], ["H", 0.6667, 0.1667, 0.2492], ["H", 0.8333, 0.5, 0.2492], ["H", 0.0, 0.8333, 0.2492], ["H", 1.0, 0.3333, 0.2492], ["O", 0.1599, 0.3058, 0.6154], ["O", 0.8839, 0.3398, 0.9152], ["P", 0.1297, 0.2834, 0.7792], ["Ga", 0.4437, 0.8657, 0.7896], ["O", 0.2216, 0.6559, 0.8441], ["O", 0.9814, 0.502, 0.6172], ["O", 0.2187, 0.5353, 0.7333], ["O", 0.2594, 0.4229, 0.784], ["P", 0.0401, 0.0276, 0.8997], ["O", 0.4511, 0.7182, 0.7722], ["O", 0.117, 0.7908, 0.9628], ["O", 0.5513, 0.582, 0.7246], ["Ga", 0.8327, 0.6927, 0.9013], ["O", 0.2926, 0.0849, 0.9659], ["P", 0.7845, 0.3164, 0.7268], ["O", 0.54, 0.5015, 0.7988], ["O", 0.7573, 0.2044, 0.7071], ["O", 0.3861, 0.9242, 0.9103], ["O", 0.7488, 0.2687, 0.7576], ["O", 0.4664, 0.9469, 0.9609], ["O", 0.3063, 0.2445, 0.71], ["O", 0.9071, 0.4247, 0.8498], ["O", 0.8634, 0.7044, 0.6183], ["O", 0.2663, 0.0122, 0.7466], ["O", 0.1207, 0.5826, 0.8967], ["P", 0.6938, 0.5434, 0.795], ["O", 0.5213, 0.8104, 0.7111], ["Ga", 0.5053, 0.9869, 0.6825], ["O", 0.6557, 0.3227, 0.9619], ["O", 0.1446, 0.3993, 0.8464], ["O", 0.1435, 0.3652, 0.9638], ["Ga", 0.4261, 0.5685, 0.7927], ["O", 0.4822, 0.5533, 0.963], ["O", 0.1443, 0.0153, 0.9219], ["O", 0.5424, 0.8787, 0.6577], ["O", 0.006, 0.9693, 0.616], ["O", 0.7938, 0.9478, 0.6546], ["O", 0.6048, 0.4307, 0.6734], ["Ga", 0.2665, 0.7787, 0.6389], ["Ga", 0.8635, 0.5627, 0.8377], ["O", 0.2571, 0.7794, 0.7995], ["Ga", 0.2075, 0.2834, 0.6868], ["O", 0.5667, 0.1505, 0.6608], ["O", 0.5731, 0.9362, 0.8172], ["Ga", 0.6187, 0.7299, 0.9397], ["O", 0.5798, 0.0682, 0.8598], ["O", 0.6511, 0.3573, 0.6186], ["O", 0.3305, 0.1551, 0.6206], ["P", 0.1421, 0.6637, 0.8162], ["O", 0.0792, 0.3144, 0.7063], ["Ga", 0.3091, 0.1951, 0.7444], ["O", 0.3978, 0.1892, 0.8816], ["O", 0.667, 0.6493, 0.9139], ["P", 0.6294, 0.0865, 0.8292], ["O", 0.9863, 0.53, 0.9631], ["Ga", 0.6196, 0.474, 0.7359], ["O", 0.7394, 0.5922, 0.7656], ["O", 0.2963, 0.807, 0.74], ["P", 0.08, 0.4035, 0.7294], ["Ga", 0.4094, 0.071, 0.6381], ["O", 0.7884, 0.169, 0.8279], ["O", 0.0721, 0.3987, 0.6526], ["P", 0.0057, 0.4938, 0.6481], ["O", 0.1452, 0.3708, 0.9074], ["Ga", 0.6476, 0.7468, 0.7056], ["O", 0.4975, 0.3029, 0.757], ["Ga", 0.9965, 0.2647, 0.9332], ["O", 0.9389, 0.88, 0.8913], ["Ga", 0.2736, 0.474, 0.633], ["O", 0.6128, 0.6994, 0.6648], ["O", 0.2897, 0.208, 0.8344], ["P", 0.5075, 0.9485, 0.9299], ["Ga", 0.9981, 0.2087, 0.6378], ["O", 0.8528, 0.6625, 0.9657], ["Ga", 0.7393, 0.2555, 0.9408], ["O", 0.1675, 0.1786, 0.7682], ["O", 0.4106, 0.9328, 0.6149], ["O", 0.9717, 0.101, 0.9136], ["O", 0.5465, 0.8369, 0.9249], ["O", 0.464, 0.0402, 0.7157], ["Ga", 0.3139, 0.4404, 0.9457], ["O", 0.7286, 0.8458, 0.966], ["O", 0.9589, 0.6577, 0.9222], ["P", 0.6457, 0.8359, 0.6476], ["O", 0.0403, 0.7054, 0.8272], ["O", 0.1367, 0.1136, 0.8758], ["Ga", 0.5179, 0.4975, 0.6544], ["O", 0.8539, 0.2004, 0.9607], ["O", 0.256, 0.9761, 0.8577], ["O", 0.0567, 0.1382, 0.6671], ["O", 0.1275, 0.8245, 0.6181], ["O", 0.3135, 0.592, 0.9282], ["O", 0.0294, 0.2314, 0.8034], ["P", 0.1974, 0.1144, 0.9479], ["Ga", 0.6819, 0.3426, 0.6547], ["P", 0.9964, 0.8358, 0.6283], ["O", 0.0424, 0.3135, 0.7568], ["O", 0.6264, 0.0947, 0.9221], ["O", 0.2836, 0.2636, 0.9373], ["O", 0.4546, 0.5022, 0.6194], ["Ga", 0.9708, 0.3349, 0.8248], ["O", 0.331, 0.4409, 0.6669], ["Ga", 0.3838, 0.7019, 0.7343], ["O", 0.9561, 0.4315, 0.7281], ["P", 0.2192, 0.5292, 0.9029], ["O", 0.8701, 0.4321, 0.6643], ["O", 0.3266, 0.9199, 0.665], ["P", 0.372, 0.9661, 0.7404], ["P", 0.2692, 0.5438, 0.8472], ["O", 0.0001, 0.8484, 0.6597], ["O", 0.1142, 0.6373, 0.6595], ["O", 0.296, 0.6431, 0.6196], ["O", 0.7784, 0.6447, 0.8187], ["Ga", 0.4203, 0.0299, 0.8786], ["O", 0.7317, 0.4171, 0.7198], ["O", 0.8389, 0.571, 0.8762], ["P", 0.2783, 0.1281, 0.8592], ["O", 0.0706, 0.5172, 0.8037], ["O", 0.6274, 0.7997, 0.6173], ["Ga", 0.9294, 0.4719, 0.8876], ["O", 0.4747, 0.0119, 0.7664], ["P", 0.9802, 0.6608, 0.9532], ["Ga", 0.9299, 0.9514, 0.6777], ["O", 0.5583, 0.1534, 0.8129], ["O", 0.3264, 0.5693, 0.878], ["O", 0.0626, 0.0776, 0.964], ["O", 0.7102, 0.4149, 0.8019], ["O", 0.8428, 0.1633, 0.6193], ["O", 0.833, 0.8654, 0.708], ["Ga", 0.602, 0.2463, 0.7791], ["O", 0.3972, 0.5911, 0.8298]]}, "structure_after_r2scan": {"lattice_angstrom": [[9.567, 5.524, 0.0], [-9.567, 5.524, 0.0], [0.0, 0.0, 48.354]], "sites_fractional": [["Ga", 0.9992, 0.4992, 0.5793], ["Ga", 0.167, 0.8356, 0.5777], ["Ga", 0.0013, 0.9976, 0.5776], ["Ga", 0.1651, 0.3278, 0.5775], ["Ga", 0.3334, 0.6661, 0.5806], ["Ga", 0.3341, 0.1664, 0.5822], ["Ga", 0.4983, 0.4971, 0.582], ["Ga", 0.6658, 0.8314, 0.5803], ["Ga", 0.4926, 0.9921, 0.5798], ["Ga", 0.6658, 0.334, 0.5821], ["Ga", 0.8355, 0.6657, 0.5802], ["Ga", 0.8349, 0.1664, 0.5821], ["N", 0.1676, 0.6675, 0.5671], ["N", 0.3316, 0.0011, 0.5658], ["N", 0.1679, 0.1629, 0.566], ["N", 0.333, 0.4998, 0.5671], ["N", 0.4996, 0.8294, 0.5667], ["N", 0.4987, 0.3336, 0.5675], ["N", 0.6669, 0.6643, 0.5683], ["N", 0.8324, 0.9978, 0.5674], ["N", 0.6646, 0.1631, 0.569], ["N", 0.8333, 0.4997, 0.5669], ["N", 0.9989, 0.8301, 0.5652], ["N", 0.9991, 0.333, 0.5666], ["Ga", 0.167, 0.6667, 0.5266], ["Ga", 0.3333, 0.0012, 0.5263], ["Ga", 0.1681, 0.1661, 0.5262], ["Ga", 0.3342, 0.5006, 0.5268], ["Ga", 0.4998, 0.8329, 0.5266], ["Ga", 0.4996, 0.3334, 0.5275], ["Ga", 0.6664, 0.6658, 0.5274], ["Ga", 0.8328, 0.0, 0.5269], ["Ga", 0.6665, 0.1667, 0.5278], ["Ga", 0.8327, 0.4998, 0.5269], ["Ga", 0.9996, 0.8325, 0.5257], ["Ga", 0.9994, 0.3331, 0.5265], ["N", 0.0, 0.5, 0.5133], ["N", 0.1667, 0.8333, 0.5133], ["N", 0.0, 0.0, 0.5133], ["N", 0.1667, 0.3333, 0.5133], ["N", 0.3333, 0.6667, 0.5133], ["N", 0.3333, 0.1667, 0.5133], ["N", 0.5, 0.5, 0.5133], ["N", 0.6667, 0.8333, 0.5133], ["N", 0.5, 0.0, 0.5133], ["N", 0.6667, 0.3333, 0.5133], ["N", 0.8333, 0.6667, 0.5133], ["N", 0.8333, 0.1667, 0.5133], ["Ga", 0.0, 0.5, 0.4728], ["Ga", 0.1667, 0.8333, 0.4728], ["Ga", 0.0, 0.0, 0.4728], ["Ga", 0.1667, 0.3333, 0.4728], ["Ga", 0.3333, 0.6667, 0.4728], ["Ga", 0.3333, 0.1667, 0.4728], ["Ga", 0.5, 0.5, 0.4728], ["Ga", 0.6667, 0.8333, 0.4728], ["Ga", 0.5, 0.0, 0.4728], ["Ga", 0.6667, 0.3333, 0.4728], ["Ga", 0.8333, 0.6667, 0.4728], ["Ga", 0.8333, 0.1667, 0.4728], ["N", 0.1667, 0.6667, 0.4596], ["N", 0.3333, 1.0, 0.4596], ["N", 0.1667, 0.1667, 0.4596], ["N", 0.3333, 0.5, 0.4596], ["N", 0.5, 0.8333, 0.4596], ["N", 0.5, 0.3333, 0.4596], ["N", 0.6667, 0.6667, 0.4596], ["N", 0.8333, 1.0, 0.4596], ["N", 0.6667, 0.1667, 0.4596], ["N", 0.8333, 0.5, 0.4596], ["N", 0.0, 0.8333, 0.4596], ["N", 1.0, 0.3333, 0.4596], ["Ga", 0.1667, 0.6667, 0.4191], ["Ga", 0.3333, 1.0, 0.4191], ["Ga", 0.1667, 0.1667, 0.4191], ["Ga", 0.3333, 0.5, 0.4191], ["Ga", 0.5, 0.8333, 0.4191], ["Ga", 0.5, 0.3333, 0.4191], ["Ga", 0.6667, 0.6667, 0.4191], ["Ga", 0.8333, 1.0, 0.4191], ["Ga", 0.6667, 0.1667, 0.4191], ["Ga", 0.8333, 0.5, 0.4191], ["Ga", 0.0, 0.8333, 0.4191], ["Ga", 1.0, 0.3333, 0.4191], ["N", 0.0, 0.5, 0.4059], ["N", 0.1667, 0.8333, 0.4059], ["N", 0.0, 0.0, 0.4059], ["N", 0.1667, 0.3333, 0.4059], ["N", 0.3333, 0.6667, 0.4059], ["N", 0.3333, 0.1667, 0.4059], ["N", 0.5, 0.5, 0.4059], ["N", 0.6667, 0.8333, 0.4059], ["N", 0.5, 0.0, 0.4059], ["N", 0.6667, 0.3333, 0.4059], ["N", 0.8333, 0.6667, 0.4059], ["N", 0.8333, 0.1667, 0.4059], ["Ga", 0.0, 0.5, 0.3654], ["Ga", 0.1667, 0.8333, 0.3654], ["Ga", 0.0, 0.0, 0.3654], ["Ga", 0.1667, 0.3333, 0.3654], ["Ga", 0.3333, 0.6667, 0.3654], ["Ga", 0.3333, 0.1667, 0.3654], ["Ga", 0.5, 0.5, 0.3654], ["Ga", 0.6667, 0.8333, 0.3654], ["Ga", 0.5, 0.0, 0.3654], ["Ga", 0.6667, 0.3333, 0.3654], ["Ga", 0.8333, 0.6667, 0.3654], ["Ga", 0.8333, 0.1667, 0.3654], ["N", 0.1667, 0.6667, 0.3522], ["N", 0.3333, 1.0, 0.3522], ["N", 0.1667, 0.1667, 0.3522], ["N", 0.3333, 0.5, 0.3522], ["N", 0.5, 0.8333, 0.3522], ["N", 0.5, 0.3333, 0.3522], ["N", 0.6667, 0.6667, 0.3522], ["N", 0.8333, 1.0, 0.3522], ["N", 0.6667, 0.1667, 0.3522], ["N", 0.8333, 0.5, 0.3522], ["N", 0.0, 0.8333, 0.3522], ["N", 1.0, 0.3333, 0.3522], ["H", 0.3333, 1.0, 0.3311], ["H", 0.1667, 0.1667, 0.3311], ["H", 0.3333, 0.5, 0.3311], ["H", 0.5, 0.8333, 0.3311], ["H", 0.6667, 0.6667, 0.3311], ["H", 0.6667, 0.1667, 0.3311], ["H", 0.8333, 0.5, 0.3311], ["H", 0.0, 0.8333, 0.3311], ["H", 1.0, 0.3333, 0.3311], ["Ga", 0.9968, 0.5008, 0.0002], ["Ga", 0.1652, 0.835, 0.9995], ["Ga", 0.0041, 0.0068, 0.9999], ["Ga", 0.1583, 0.3329, 0.0007], ["Ga", 0.3349, 0.6679, 0.006], ["Ga", 0.3339, 0.1626, 0.0016], ["Ga", 0.5014, 0.5069, 0.9989], ["Ga", 0.6759, 0.8365, 0.0002], ["Ga", 0.498, 0.9953, 0.9981], ["Ga", 0.6673, 0.3347, 0.9983], ["Ga", 0.8324, 0.6684, 0.0026], ["Ga", 0.8345, 0.1689, 0.9984], ["N", 0.1671, 0.668, 0.0131], ["N", 0.3345, 0.9951, 0.0135], ["N", 0.1713, 0.1729, 0.014], ["N", 0.3305, 0.4983, 0.0135], ["N", 0.5046, 0.8336, 0.013], ["N", 0.499, 0.3362, 0.0115], ["N", 0.6653, 0.6651, 0.0143], ["N", 0.8399, 0.0081, 0.0133], ["N", 0.6636, 0.1626, 0.0116], ["N", 0.8315, 0.4992, 0.0143], ["N", 0.0019, 0.8398, 0.0135], ["N", 0.9953, 0.3357, 0.0138], ["Ga", 0.1651, 0.6667, 0.0542], ["Ga", 0.3338, 0.9988, 0.0537], ["Ga", 0.1671, 0.1674, 0.054], ["Ga", 0.3331, 0.4981, 0.0543], ["Ga", 0.5024, 0.8354, 0.054], ["Ga", 0.5006, 0.3343, 0.0529], ["Ga", 0.6662, 0.6662, 0.0541], ["Ga", 0.835, 0.0021, 0.0535], ["Ga", 0.6666, 0.1662, 0.0526], ["Ga", 0.8325, 0.4991, 0.0539], ["Ga", 0.0004, 0.835, 0.0538], ["Ga", 0.9986, 0.3333, 0.0538], ["N", 0.0, 0.5, 0.0669], ["N", 0.1667, 0.8333, 0.0669], ["N", 0.0, 0.0, 0.0669], ["N", 0.1667, 0.3333, 0.0669], ["N", 0.3333, 0.6667, 0.0669], ["N", 0.3333, 0.1667, 0.0669], ["N", 0.5, 0.5, 0.0669], ["N", 0.6667, 0.8333, 0.0669], ["N", 0.5, 0.0, 0.0669], ["N", 0.6667, 0.3333, 0.0669], ["N", 0.8333, 0.6667, 0.0669], ["N", 0.8333, 0.1667, 0.0669], ["Ga", 0.0, 0.5, 0.1074], ["Ga", 0.1667, 0.8333, 0.1074], ["Ga", 0.0, 0.0, 0.1074], ["Ga", 0.1667, 0.3333, 0.1074], ["Ga", 0.3333, 0.6667, 0.1074], ["Ga", 0.3333, 0.1667, 0.1074], ["Ga", 0.5, 0.5, 0.1074], ["Ga", 0.6667, 0.8333, 0.1074], ["Ga", 0.5, 0.0, 0.1074], ["Ga", 0.6667, 0.3333, 0.1074], ["Ga", 0.8333, 0.6667, 0.1074], ["Ga", 0.8333, 0.1667, 0.1074], ["N", 0.1667, 0.6667, 0.1207], ["N", 0.3333, 1.0, 0.1207], ["N", 0.1667, 0.1667, 0.1207], ["N", 0.3333, 0.5, 0.1207], ["N", 0.5, 0.8333, 0.1207], ["N", 0.5, 0.3333, 0.1207], ["N", 0.6667, 0.6667, 0.1207], ["N", 0.8333, 1.0, 0.1207], ["N", 0.6667, 0.1667, 0.1207], ["N", 0.8333, 0.5, 0.1207], ["N", 0.0, 0.8333, 0.1207], ["N", 1.0, 0.3333, 0.1207], ["Ga", 0.1667, 0.6667, 0.1611], ["Ga", 0.3333, 1.0, 0.1611], ["Ga", 0.1667, 0.1667, 0.1611], ["Ga", 0.3333, 0.5, 0.1611], ["Ga", 0.5, 0.8333, 0.1611], ["Ga", 0.5, 0.3333, 0.1611], ["Ga", 0.6667, 0.6667, 0.1611], ["Ga", 0.8333, 1.0, 0.1611], ["Ga", 0.6667, 0.1667, 0.1611], ["Ga", 0.8333, 0.5, 0.1611], ["Ga", 0.0, 0.8333, 0.1611], ["Ga", 1.0, 0.3333, 0.1611], ["N", 0.0, 0.5, 0.1744], ["N", 0.1667, 0.8333, 0.1744], ["N", 0.0, 0.0, 0.1744], ["N", 0.1667, 0.3333, 0.1744], ["N", 0.3333, 0.6667, 0.1744], ["N", 0.3333, 0.1667, 0.1744], ["N", 0.5, 0.5, 0.1744], ["N", 0.6667, 0.8333, 0.1744], ["N", 0.5, 0.0, 0.1744], ["N", 0.6667, 0.3333, 0.1744], ["N", 0.8333, 0.6667, 0.1744], ["N", 0.8333, 0.1667, 0.1744], ["Ga", 0.0, 0.5, 0.2148], ["Ga", 0.1667, 0.8333, 0.2148], ["Ga", 0.0, 0.0, 0.2148], ["Ga", 0.1667, 0.3333, 0.2148], ["Ga", 0.3333, 0.6667, 0.2148], ["Ga", 0.3333, 0.1667, 0.2148], ["Ga", 0.5, 0.5, 0.2148], ["Ga", 0.6667, 0.8333, 0.2148], ["Ga", 0.5, 0.0, 0.2148], ["Ga", 0.6667, 0.3333, 0.2148], ["Ga", 0.8333, 0.6667, 0.2148], ["Ga", 0.8333, 0.1667, 0.2148], ["N", 0.1667, 0.6667, 0.2281], ["N", 0.3333, 1.0, 0.2281], ["N", 0.1667, 0.1667, 0.2281], ["N", 0.3333, 0.5, 0.2281], ["N", 0.5, 0.8333, 0.2281], ["N", 0.5, 0.3333, 0.2281], ["N", 0.6667, 0.6667, 0.2281], ["N", 0.8333, 1.0, 0.2281], ["N", 0.6667, 0.1667, 0.2281], ["N", 0.8333, 0.5, 0.2281], ["N", 0.0, 0.8333, 0.2281], ["N", 1.0, 0.3333, 0.2281], ["H", 0.3333, 1.0, 0.2492], ["H", 0.1667, 0.1667, 0.2492], ["H", 0.3333, 0.5, 0.2492], ["H", 0.5, 0.8333, 0.2492], ["H", 0.6667, 0.6667, 0.2492], ["H", 0.6667, 0.1667, 0.2492], ["H", 0.8333, 0.5, 0.2492], ["H", 0.0, 0.8333, 0.2492], ["H", 1.0, 0.3333, 0.2492], ["O", 0.1741, 0.309, 0.6151], ["O", 0.8793, 0.3326, 0.9146], ["P", 0.1373, 0.2717, 0.7799], ["Ga", 0.4378, 0.8573, 0.7911], ["O", 0.2192, 0.6433, 0.8422], ["O", 0.9898, 0.5115, 0.617], ["O", 0.2259, 0.5362, 0.7392], ["O", 0.2572, 0.4167, 0.7855], ["P", 0.043, 0.0263, 0.8993], ["O", 0.4564, 0.7156, 0.7742], ["O", 0.1163, 0.793, 0.9624], ["O", 0.5709, 0.5727, 0.7238], ["Ga", 0.834, 0.6906, 0.9002], ["O", 0.2964, 0.0881, 0.9654], ["P", 0.7974, 0.3042, 0.7304], ["O", 0.5443, 0.4986, 0.7955], ["O", 0.782, 0.1948, 0.711], ["O", 0.3803, 0.9134, 0.9104], ["O", 0.7552, 0.2583, 0.761], ["O", 0.4597, 0.9369, 0.9613], ["O", 0.3087, 0.2649, 0.715], ["O", 0.9024, 0.4127, 0.8495], ["O", 0.8747, 0.7148, 0.6181], ["O", 0.2769, 0.0108, 0.7436], ["O", 0.1141, 0.5773, 0.8954], ["P", 0.6995, 0.5438, 0.795], ["O", 0.5346, 0.7968, 0.7132], ["Ga", 0.5217, 0.0059, 0.6821], ["O", 0.6591, 0.3261, 0.9614], ["O", 0.1417, 0.3874, 0.846], ["O", 0.1408, 0.3629, 0.9634], ["Ga", 0.4255, 0.5617, 0.7938], ["O", 0.4809, 0.5533, 0.9622], ["O", 0.1473, 0.0158, 0.9217], ["O", 0.5707, 0.9, 0.6606], ["O", 0.0216, 0.9785, 0.6155], ["O", 0.8167, 0.9538, 0.6535], ["O", 0.6278, 0.4499, 0.6727], ["Ga", 0.2779, 0.7871, 0.6388], ["Ga", 0.8527, 0.5479, 0.8368], ["O", 0.2463, 0.7609, 0.7974], ["Ga", 0.2197, 0.2964, 0.6883], ["O", 0.5802, 0.1659, 0.6606], ["O", 0.5616, 0.9266, 0.8196], ["Ga", 0.6207, 0.7288, 0.9392], ["O", 0.5842, 0.0685, 0.8616], ["O", 0.6632, 0.3663, 0.6179], ["O", 0.343, 0.1614, 0.6196], ["P", 0.1338, 0.6467, 0.8149], ["O", 0.1004, 0.3556, 0.7026], ["Ga", 0.319, 0.1929, 0.7468], ["O", 0.4018, 0.1889, 0.8848], ["O", 0.6686, 0.6517, 0.9126], ["P", 0.6276, 0.0791, 0.8309], ["O", 0.9876, 0.5318, 0.9624], ["Ga", 0.6344, 0.4645, 0.7363], ["O", 0.7551, 0.5827, 0.7659], ["O", 0.3094, 0.807, 0.7379], ["P", 0.0948, 0.4049, 0.7309], ["Ga", 0.4236, 0.0807, 0.6375], ["O", 0.786, 0.1551, 0.8279], ["O", 0.0876, 0.4076, 0.6502], ["P", 0.0188, 0.501, 0.6476], ["O", 0.1426, 0.369, 0.9076], ["Ga", 0.6644, 0.7427, 0.7071], ["O", 0.5089, 0.2953, 0.7579], ["Ga", 0.9934, 0.2601, 0.9327], ["O", 0.9434, 0.8792, 0.8904], ["Ga", 0.2849, 0.4793, 0.633], ["O", 0.6275, 0.7095, 0.6649], ["O", 0.3125, 0.2314, 0.8377], ["P", 0.5021, 0.9425, 0.9303], ["Ga", 0.0131, 0.2125, 0.6379], ["O", 0.8514, 0.6621, 0.9652], ["Ga", 0.737, 0.2521, 0.9406], ["O", 0.1879, 0.1697, 0.774], ["O", 0.4249, 0.9409, 0.6152], ["O", 0.9729, 0.0992, 0.9128], ["O", 0.5485, 0.8369, 0.9248], ["O", 0.4879, 0.044, 0.7171], ["Ga", 0.3108, 0.4412, 0.9453], ["O", 0.7299, 0.8451, 0.9655], ["O", 0.9613, 0.6611, 0.9218], ["P", 0.6634, 0.8483, 0.6487], ["O", 0.0318, 0.6877, 0.826], ["O", 0.1409, 0.1134, 0.8757], ["Ga", 0.5323, 0.5101, 0.6545], ["O", 0.8505, 0.1953, 0.9602], ["O", 0.2701, 0.9886, 0.8565], ["O", 0.072, 0.1479, 0.6685], ["O", 0.1385, 0.8305, 0.6176], ["O", 0.3073, 0.5926, 0.9281], ["O", 0.0223, 0.2221, 0.8013], ["P", 0.199, 0.1155, 0.9476], ["Ga", 0.698, 0.3571, 0.654], ["P", 0.0092, 0.8445, 0.6283], ["O", 0.0679, 0.2835, 0.7517], ["O", 0.6151, 0.0919, 0.9226], ["O", 0.2824, 0.2645, 0.9369], ["O", 0.4669, 0.5116, 0.6193], ["Ga", 0.9673, 0.3226, 0.8245], ["O", 0.3448, 0.445, 0.6666], ["Ga", 0.3954, 0.6985, 0.736], ["O", 0.9655, 0.4236, 0.7343], ["P", 0.2136, 0.5271, 0.9029], ["O", 0.8841, 0.4335, 0.6641], ["O", 0.3427, 0.9308, 0.6648], ["P", 0.3846, 0.965, 0.7401], ["P", 0.2658, 0.5317, 0.8472], ["O", 0.0167, 0.8582, 0.6594], ["O", 0.1257, 0.6449, 0.659], ["O", 0.3065, 0.6495, 0.6194], ["O", 0.777, 0.6469, 0.8187], ["Ga", 0.4237, 0.0301, 0.88], ["O", 0.738, 0.3962, 0.7206], ["O", 0.8351, 0.5641, 0.8756], ["P", 0.2905, 0.1385, 0.8609], ["O", 0.0617, 0.4998, 0.8027], ["O", 0.6351, 0.8155, 0.6182], ["Ga", 0.9232, 0.4628, 0.8866], ["O", 0.4751, 0.0051, 0.7677], ["P", 0.9802, 0.6623, 0.9528], ["Ga", 0.9463, 0.9587, 0.6785], ["O", 0.5599, 0.1499, 0.8147], ["O", 0.3205, 0.5633, 0.8782], ["O", 0.063, 0.0756, 0.9635], ["O", 0.7156, 0.4161, 0.8047], ["O", 0.859, 0.169, 0.619], ["O", 0.8487, 0.8667, 0.7081], ["Ga", 0.6084, 0.2418, 0.7814], ["O", 0.3972, 0.5761, 0.831]]}, "definitions": "The barrier for holes is the channel's valence edge less the insulator's, and that for electrons is the insulator's conduction edge less the channel's. By our own rule, the glass's valence edge passes over one filled level for every 20 anions, which in oxides usually puts it 0.2 to 0.7 eV under the highest, and with nitrogen can put it further. Its conduction edge passes over up to as many empty levels that are spread over fewer than ten atoms.", "run_times": ["r²SCAN and HSE06 on the channel's crystal (4 atoms): 11 s on 16 vCPUs (Intel Xeon).", "melt, quench and vibrations of the glass with PET-MAD, 6 runs (116 atoms): 2,805 to 2,894 s each on 4 vCPUs (AMD EPYC).", "r²SCAN relaxation of the glass in the DFT code, 6 runs (116 atoms): 297 to 916 s each on 16 vCPUs (AMD EPYC, Intel Xeon).", "levels of the glass in the DFT code, once with HSE06 and twice with dielectric-dependent PBE0, 6 runs (116 atoms): 390 to 702 s each on 16 vCPUs (AMD EPYC, Intel Xeon).", "melt and quench of the insulator on the channel with PET-MAD, 10 runs (299 atoms): 744 to 16,511 s each on 16 vCPUs (AMD EPYC, Intel Xeon).", "r²SCAN relaxation of the stack in the DFT code, 10 runs (389 atoms): 490 to 1,019 s each on 16 vCPUs (AMD EPYC, Intel Xeon)."]}